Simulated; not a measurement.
{"formula": "Rb2LaCu3F12", "space_group": "R-3m", "property": "band gap", "method": {"name": "HSE06, without phonons or spin–orbit coupling", "program": "dft", "known_error": "In our tests HSE06 and r²SCAN disagreed on which magnets are half-metals, as on Co₂MnSi and Co₂FeSi, and we have no test of one spin's gap against measurement."}, "notes": ["HSE06 exaggerates a metal's splitting of the spins, and can make a half-metal of one that really has no such gap, or no moments.", "The calculation keeps the crystal's symmetry, so it could miss a gap that needs orbitals or charges to order, or atoms to pair.", "The remaining notes are on the crystal's structure and ground state.", "Without a U, r²SCAN can turn an insulating oxide or halide with moments into a metal.", "r²SCAN can give a metal moments that are too large, or that the real one lacks, and can choose the wrong order."], "caution": "The crystal's structure or ground state is in some doubt; see the notes after the results.", "values": {"band_gap_eV": 0.0, "gap_of_one_spin_eV": 7.49}, "structure": {"cell": {"a": 7.58, "c": 16.031}, "sites": [["Rb", "6c", 0, 0, 0.3935], ["La", "3a", 0, 0, 0], ["Cu", "9d", 0.5, 0, 0.5], ["F", "18h", 0.1216, 0.8784, 0.1446], ["F", "18h", 0.155, 0.845, 0.7165]], "relaxed_in": "r²SCAN", "starting_structure": "a calculated one from the Alexandria database"}, "ground_state": {"method": "r²SCAN", "program": "dft", "energy_above_hull_meV_per_atom": 33, "band_gap_eV": 0.0, "magnetic_order": "ferromagnetic", "kind_of_order_is_decided_in_this_method": false}, "notes_on_the_results": {"notes": ["The bands touch, cross or nearly do, so any gap is under 0.05 eV.", "The band edges aren't followed once the gap has closed, so how far the bands overlap or have crossed is unknown.", "It is a half-metal in HSE06: the majority spin has a gap of 7.49 eV, with the Fermi level about 1.5 eV above the gap's lower edge.", "In r²SCAN it is a half-metal too.", "The remaining notes are on the crystal's structure and ground state.", "The magnetic order is undecided, since the lowest states are too close to rank with confidence."]}, "run_times": {"this_property": ["HSE06 single point with band energies (18 atoms, 4×4×4 k-mesh, bands at 3 k-points, spin-polarised): 2.3 min on 16 vCPUs (Intel Xeon).", "HSE06 single point with band energies (18 atoms, 4×4×4 k-mesh, bands at 3 k-points, spin-polarised): 61 s on 32 vCPUs (Intel Xeon).", "PBEsol+U single point, 2 runs (18 atoms, 16 k-points, spin-polarised): 9 to 11 s each on 4 vCPUs (Intel Xeon).", "PBEsol+U search for the lowest filling of the orbitals (18 atoms, 16 k-points, spin-polarised, light settings): 26 s on 4 vCPUs (Intel Xeon).", "Together these used 72 vCPU-minutes."]}}